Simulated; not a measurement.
{"formula": "Sn2P2O7", "space_group": "P2_1/c", "property": "Seebeck coefficient against doping and temperature", "of": {"carriers": "holes"}, "method": {"name": "Boltzmann equation at a constant relaxation time, on r²SCAN's bands with spin–orbit coupling", "program": "The DFT code and BoltzTraP2 26.3.1", "known_error": "In our only tests with gaps over 1 eV in r²SCAN, on three oxides and TiCoSb, whose gaps reach 2.2 eV, it fell short of all 14 measured coefficients, typically by a third. Our checks add no k-points between the lines that a note describes, so a value can occasionally be off by several times what they show, above all where many bands cross near an edge, as in a supercell."}, "notes": ["Each mass is that of one parabolic band with as many holes and the same conductivity or Seebeck coefficient.", "The values without an axis are for grains of all orientations side by side. In so low a symmetry the axes are the conductivity's principal ones, which are found anew at each doping and temperature.", "While one sign of carrier conducts, the coefficient depends on how the relaxation time changes with energy, and not on its length. The second set of values has scattering in proportion to the density of states, which in doped crystals missed measurements by more, nearly always falling short, and sometimes had the wrong sign.", "Doping only moves the Fermi level in the static crystal's bands, which is crude at 10²¹ per cm³. Phonon drag and polarons are left out, and whether the crystal can be so doped or so heated isn't calculated.", "The remaining notes are on the crystal's structure and ground state.", "The gap in r²SCAN is typically 20 to 30% too narrow, by our tests."], "caution": "Some of these results are doubtful; see the notes after them.", "structure": {"cell": {"a": 5.227, "b": 9.661, "c": 7.443, "beta": 115.21}, "sites": [["Sn", "4e", 0.3535, 0.1178, 0.6408], ["P", "4e", 0.116, 0.6079, 0.3917], ["O", "2a", 0, 0, 0], ["O", "4e", 0.0846, 0.2302, 0.171], ["O", "4e", 0.1033, 0.5367, 0.2047], ["O", "4e", 0.4147, 0.6454, 0.5359]], "relaxed_in": "r²SCAN", "starting_structure": "a calculated one from the Materials Project"}, "values": {"net_doping_per_cm3": [1e+18, 1e+19, 1e+20, 1e+21], "seebeck_coefficient_microvolt_per_K": {"300 K": [635, 437, 249, 97], "600 K": [735, 537, 340, 156], "900 K": [778, 580, 382, 189]}, "seebeck_coefficient_with_scattering_by_density_of_states_microvolt_per_K": {"300 K": [554, 357, 170, 43], "600 K": [667, 469, 275, 114], "900 K": [741, 543, 347, 173]}, "seebeck_coefficient_by_axis_microvolt_per_K": {"best conducting": {"300 K": [636, 438, 250, 94], "600 K": [731, 533, 336, 150], "900 K": [774, 576, 378, 184]}, "second": {"300 K": [637, 440, 251, 101], "600 K": [738, 540, 343, 158], "900 K": [778, 580, 382, 187]}, "third": {"300 K": [627, 429, 241, 94], "600 K": [738, 540, 344, 167], "900 K": [789, 590, 393, 202]}}, "conductivity_over_relaxation_time_1e18_per_ohm_m_s": {"300 K": [0.017, 0.17, 1.6, 13], "600 K": [0.013, 0.13, 1.3, 11], "900 K": [0.011, 0.11, 1.1, 9.6]}, "conductivity_over_relaxation_time_by_axis_1e18_per_ohm_m_s": {"best conducting": {"300 K": [0.023, 0.23, 2.2, 18], "600 K": [0.017, 0.17, 1.7, 15], "900 K": [0.014, 0.14, 1.4, 12]}, "second": {"300 K": [0.019, 0.19, 1.8, 15], "600 K": [0.015, 0.15, 1.4, 13], "900 K": [0.012, 0.12, 1.2, 11]}, "third": {"300 K": [0.0092, 0.092, 0.88, 6.7], "600 K": [0.0069, 0.069, 0.67, 5.9], "900 K": [0.0058, 0.058, 0.58, 5.4]}}, "fermi_level_below_the_valence_band_top_eV": {"300 K": [-0.12, -0.06, 0.0, 0.1], "600 K": [-0.31, -0.19, -0.07, 0.07], "900 K": [-0.53, -0.35, -0.17, 0.03]}, "conductivity_mass_in_electron_masses": {"300 K": [1.7, 1.7, 1.7, 2.1], "600 K": [2.2, 2.2, 2.2, 2.5], "900 K": [2.7, 2.7, 2.7, 2.9]}, "seebeck_mass_in_electron_masses": {"300 K": [3.0, 3.0, 3.1, 3.5], "600 K": [3.2, 3.2, 3.3, 3.2], "900 K": [3.0, 3.0, 3.0, 2.9]}, "highest_power_factor_over_relaxation_time_1e10_W_per_m_K2_s": {"300 K": 14, "600 K": 27, "900 K": 34}, "doping_at_that_power_factor_per_cm3": {"300 K": 5e+20, "600 K": 8e+20, "900 K": 1e+21}, "seebeck_coefficient_at_that_power_factor_microvolt_per_K": {"300 K": 138, "600 K": 171, "900 K": 189}, "gap_of_these_bands_eV": 3.78}, "ground_state": {"method": "r²SCAN", "program": "dft", "energy_above_hull_meV_per_atom": 16, "magnetic_order": "none"}, "notes_on_the_results": {"notes": ["The bands have a gap of 3.78 eV, against a gap of 3.81 eV without spin–orbit coupling.", "Within 0.3 eV of their top, the valence bands have maxima at a point near k = (0.18, 0, −0.48) (2 valleys) and at a point near k = (0.21, 0.5, 0.26) (2 valleys, 0.19 eV lower). Here k is in the reciprocal axes of the conventional cell. Valleys with a barrier of under 15 meV between them count as one. Where two bands cross, the interpolation can make the crossing look like a valley.", "The sums count the calculated bands' states within 1.2 eV of the band edges, with BoltzTraP2's limit on the Fermi function's argument (fd._FD_XMAX) set to 60. For the second set, our script finds the mean squared velocity at each energy in bins of 0.005 meV, on up to eight randomly shifted k-meshes.", "BoltzTraP2 interpolated the bands from 643 k-points that symmetry leaves distinct, and misses further points near the edges by about 1 meV. The crystal's lattice planes lie up to 9.7 Å apart, so each k-point near a band edge was put on a line of 12 across the zone, at right angles to those planes. As a check, the sums were repeated with lines of half as many, and with a Fourier series that is smoother from one line to the next, each time with other random shifts. That changes the given tables of Seebeck coefficients and conductivities by 4% or less, with a coefficient's size taken as at least 86 μV/K and at most 500.", "The highest power factor is sought among the dopings of 10¹⁷ to 10²¹ per cm³ that give the coefficient the carriers' own sign, and leave the Fermi level within 0.5 eV of the gap. At 900 K it is still rising at one of those limits.", "The remaining notes are on the crystal's structure and ground state.", "The crystal lies 16 meV per atom above another structure of this formula, a measured one (COD 4000542) in space group P-1."]}, "run_times": {"this_property": ["r²SCAN+SOC single point with band energies, 4 runs (22 atoms, 36 k-points): from 28 s (bands at 42 k-points) to 72 s (bands at 119 k-points) on 16 vCPUs (AMD EPYC), summing to 3.2 min.", "r²SCAN+SOC single point with band energies, 2 runs (22 atoms, 36 k-points): 4.9 min (bands at 185 k-points) and 6.8 min (bands at 186 k-points) on 16 vCPUs (Intel Xeon).", "BoltzTraP2, band interpolation and Boltzmann transport, 3 runs (22 atoms, 8 bands): from 11 s (368 irreducible k-points) to 12 s (643 irreducible k-points) on 4 vCPUs (AMD EPYC), summing to 34 s.", "BoltzTraP2, band interpolation and search for valleys (22 atoms, 8 bands, 278 irreducible k-points): 3 s on 4 vCPUs (AMD EPYC).", "Together these used 4.0 vCPU-hours."]}}